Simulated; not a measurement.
{"formula": "Co5Ni4Rh", "space_group": "P1", "property": "Bader charges", "method": {"name": "r²SCAN, with Bader's analysis of the density", "program": "our DFT code", "known_error": "In our tests on over 100 crystals, our DFT code's and VASP's mean charges of an element differed by 0.01 e in the median, and by about 0.3 e at most, in perchlorates, where our DFT code's match a calculation with all the electrons."}, "notes": ["Sites are numbered by element in the order of the structure's list, and are given only where an element's atoms differ by 0.05 e or more.", "A Bader charge is not an oxidation state: in a salt it's usually smaller, and in an alloy it also counts how the atoms share the space.", "Our own script averages the atoms' charges, and gives any maximum of the density on a bond between two like atoms of a non-metal or metalloid to those atoms.", "Electrons between the atoms, as in an electride, count as an atom's unless the density has a maximum there.", "The remaining notes are on the crystal's structure and ground state.", "r²SCAN puts the magnetic metals Cr, Fe and Co too low in energy beside many of their compounds, so one that has been made can seem unstable, most of all where that element is among its competing phases.", "r²SCAN can give a metal moments that are too large, or that the real one lacks, and can choose the wrong order."], "caution": "The crystal's structure or ground state is in some doubt; see the notes after the results.", "structure": {"cell": {"a": 4.318, "b": 4.998, "c": 5.608, "alpha": 77.06, "beta": 74.88, "gamma": 73.16}, "sites": [["Co", "1a", 0, 0, 0], ["Co", "1a", 0.0141, 0.4858, 0.9978], ["Co", "1a", 0.2096, 0.29, 0.6105], ["Co", "1a", 0.413, 0.0936, 0.2024], ["Co", "1a", 0.6118, 0.3932, 0.7962], ["Ni", "1a", 0.2114, 0.7957, 0.611], ["Ni", "1a", 0.6105, 0.899, 0.8012], ["Ni", "1a", 0.8081, 0.6964, 0.4095], ["Ni", "1a", 0.8179, 0.1886, 0.4048], ["Rh", "1a", 0.4101, 0.5941, 0.2033]], "relaxed_in": "r²SCAN", "starting_structure": "a calculated one from the Alexandria database"}, "values": {"mean_charges_e": {"Co": 0.15, "Ni": -0.07, "Rh": -0.46}, "charges_of_unlike_sites_e": {"Ni1": -0.09, "Ni2": -0.08, "Ni3": -0.03, "Ni4": -0.08}, "mean_basin_volumes_Å3": {"Co": 10.5, "Ni": 10.8, "Rh": 14.5}}, "ground_state": {"method": "r²SCAN", "program": "our DFT code", "energy_above_hull_meV_per_atom": 41, "magnetic_order": "ferromagnetic"}, "notes_on_the_results": {"notes": ["The remaining notes are on the crystal's structure and ground state.", "The ground state leaves out spin–orbit coupling, which is strong on Rh, and can change or remove the moments, and with them the order and any gap."]}, "run_times": {"this_property": ["Our DFT code, r²SCAN single point with Bader charges (10 atoms, 800 k-points, spin-polarised): 5.0 min on 16 vCPUs (AMD EPYC)."]}}